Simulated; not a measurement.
{"formula": "Cr2S2BrCl", "space_group": "Pmm2", "property": "orbital make-up of the electronic states", "method": {"name": "r²SCAN+rVV10, with Löwdin's projections of the states", "program": "our DFT code", "known_error": "In our tests on 61 crystals, our DFT code and VASP agreed within 0.05 eV on a centre and 1 point on a share nine times in ten, but another choice of orbitals often changes a share by 10 to 60% of itself, and typically moves a centre by 0.1 eV, or by 0.3 for an early metal's d and 0.7 for a metal's p."}, "notes": ["Our DFT code projects the states on free atoms' orbitals, made orthogonal by Löwdin's method, and our own script averages over energy, so counts and shares are approximate.", "A shell's centre is the mean energy of the middle 80% of its filled states, over all its element's atoms, and its marks are the means around their 10% and 90% points. Its count includes its share of the bonds, so a formally empty shell has one too.", "Energies are from the valence-band top, and states are counted down to −17 eV. A shell may have gaps between its marks, so its centre is a mean and needn't be a level. Weight in a distant band can pull a mark far out, and the centre too.", "The shares of the highest filled and the lowest empty state are means over any states that are degenerate with them. Those within 0.3 eV can differ, since a flatter band nearby can outweigh that state.", "The rest of the states lies in shells that aren't named, such as most elements' outer s, or in no orbital, as between the atoms. Most metals' empty p shells aren't projected on, so their neighbours' counts and shares take in part of that weight.", "These states are calculated without spin–orbit coupling, which would split Br 4p.", "The remaining notes are on the crystal's structure and ground state.", "Without a U, the gap in r²SCAN+rVV10 of a compound with moments on an open d shell can be several times too narrow.", "r²SCAN+rVV10 can choose the wrong magnetic order, or give one to a crystal that really has none."], "caution": "The crystal's structure or ground state is in some doubt; see the notes after the results.", "structure": {"cell": {"a": 3.48, "b": 4.754, "c": 7.639}, "sites": [["Cr", "1a", 0, 0, 0], ["Cr", "1d", 0.5, 0.5, 0.2654], ["S", "1b", 0, 0.5, 0.0524], ["S", "1c", 0.5, 0, 0.2136], ["Br", "1b", 0, 0.5, 0.4993], ["Cl", "1c", 0.5, 0, 0.7889]], "relaxed_in": "r²SCAN+rVV10", "starting_structure": "a calculated one from the Materials Project"}, "values": {"filled_shells": {"Cr 3d": {"electrons_per_atom": 4.6, "centre_eV": -2.26, "lower_mark_eV": -5.4, "upper_mark_eV": -0.7}, "S 3p": {"electrons_per_atom": 4.6, "centre_eV": -3.1, "lower_mark_eV": -5.2, "upper_mark_eV": -1.0}, "Br 4p": {"electrons_per_atom": 5.3, "centre_eV": -2.57, "lower_mark_eV": -4.3, "upper_mark_eV": -0.9}, "Cl 3p": {"electrons_per_atom": 5.4, "centre_eV": -3.24, "lower_mark_eV": -4.6, "upper_mark_eV": -1.3}}, "shares_within_0.3_eV_of_the_valence_band_top_percent": {"Cr 3d": 37, "Br 4p": 30, "S 3p": 22, "Cl 3p": 11, "the rest": 2}, "shares_within_0.3_eV_of_the_conduction_band_bottom_percent": {"Cr 3d": 69, "S 3p": 13, "Br 4p": 3, "Cl 3p": 3, "the rest": 13}, "shares_of_the_highest_filled_state_percent": {"Cr 3d": 42, "Br 4p": 27, "S 3p": 17, "Cl 3p": 13, "the rest": 1}, "shares_of_the_lowest_empty_state_percent": {"Cr 3d": 73, "S 3p": 10, "Cl 3p": 5, "the rest": 12}, "other_spins_edge_below_the_valence_band_top_eV": 0.39, "other_spins_edge_above_the_conduction_band_bottom_eV": 1.01, "top_and_bottom_have_opposite_spins": false}, "ground_state": {"method": "r²SCAN+rVV10", "program": "our DFT code", "energy_above_hull_meV_per_atom": 2, "magnetic_order": "ferromagnetic", "kind_of_order_is_decided_in_this_method": false}, "notes_on_the_results": {"notes": ["The remaining notes are on the crystal's structure and ground state.", "The magnetic order is undecided, since the lowest states are too close to rank with confidence.", "The gap depends on the order: in r²SCAN+rVV10 and on the same k-points, another state, with opposed spins and no net moment, has a gap that is 0.13 eV wider."]}, "run_times": {"this_property": ["Our DFT code, r²SCAN+rVV10 single point with density of states (6 atoms, 216 k-points, 1,536-point k-mesh for the density of states, spin-polarised): 73 s on 16 vCPUs (Intel Xeon)."]}}